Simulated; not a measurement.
{"material": "Pt(111) on WO₃(010) (monoclinic tungsten trioxide structure)", "family": "metal films on oxides and halides", "design": {"metal": "Pt(111)", "substrate": "WO3(010)"}, "interface": "Pt(111) on WO₃(010) (monoclinic tungsten trioxide structure)", "metal_structure": "fcc", "model": "A clean film on a clean face, at 0 K. It is strained to a common cell with at least six of its atoms to a layer, and never to a smaller one or a multiple of that, even where the two lattices match, so it usually meets the face at many different sites. The work of adhesion is the work to part them, or twice the metal's surface energy if that is less. The contact angle follows from it by the Young–Dupré equation.", "method": "r²SCAN+rVV10 with PAW at 450 eV, in the DFT code. The learned potential PET-MAD searched for the face's reconstruction and the film's placing, and DFT relaxed the lowest that it found, with the ceramic's lower half held and the film's outer layers rigid. There is no dipole correction. Each material's crystal and surface energy, and an insulator's band edges, were calculated once beforehand, and aren't among this design's timed runs.", "check_against_measurements": {"summary": "The work of adhesion was compared with published wetting, mostly read at second hand (Harding 1970, Ogino 1973, Li 1992, Gladkikh 2015, and others). Nearly all is of liquid drops, whose works were divided by 0.78, the median ratio of the liquids' measured tensions to the calculated surface energies. On 46 pairs, changes were 0.73 J/m² off, against 0.84 for predicting none, but changes of substrate alone were no better than predicting none, and Fe, Co and Ni on silica came out about 1 J/m² too low. So the least change is supported only for a change of metal. A single contact angle, fitted to all pairs, does better, at 0.60. Pairs that reacted in the laboratory were left out, though some are allowed here, such as Ti on MgO. The angle was not scored, and the height and the barrier are unchecked. Three pairs that were found later, on Y₂O₃ and BaTiO₃, were missed by 0.4 to 0.6 J/m², and leave those figures nearly as they are. Only 16 of the listed crystals were compared, so the rest are unchecked, as are films of Sb, Bi and compounds.", "properties": {"work of adhesion": {"bar": "missed, with an error in a change of 0.73 J/m² where at most 0.45 was allowed, and 73% of signs right where 80% were needed", "least_change_taken_as_resolved": "0.8 J/m²"}}, "failed": {"a work of adhesion's change between two substrates": "an error in a change of 0.68 J/m², against a bar of 0.45 and 0.60 for predicting no change"}}, "known_limit": "The work to part is the strained film's, while the metal's surface energy is the unstrained one. The contact angle, the cap on the work of adhesion and any interface energy therefore mix the two, and may be biased where the strain changes the film's area by over 5%, as it does in this cell. The size of that bias wasn't calculated.", "warnings": ["A barrier below about 1 eV may be no barrier at all, since r²SCAN's Fermi level stops near its own conduction edge, which lies up to 0.8 eV below HSE06's.", "There is no Hubbard U, and no spin unless the metal is a magnet, so electrons that pass to the oxide's cations are poorly described."], "work_of_adhesion_J_per_m2": 0.61, "work_to_part_J_per_m2": 0.61, "work_to_part_before_sides_relax_J_per_m2": 0.81, "work_to_part_by_PET_MAD_J_per_m2": 0.35, "given_back_as_sides_relax_J_per_m2": {"film": 0.04, "ceramic": 0.16}, "contact_angle_degrees": 135, "metal_surface_energy_J_per_m2": 2.1, "ceramic_surface_energy_mean_of_both_faces_J_per_m2": 0.78, "first_layer_above_highest_ceramic_atom_angstrom": 1.88, "first_layer_to_nearest_ceramic_atom": {"Pt–O": {"least_angstrom": 2.0, "mean_angstrom": 3.05, "film_atoms": 15, "film_atoms_near_the_least": 4, "near_means_within_angstrom": 0.35}, "Pt–W": {"least_angstrom": 3.7, "mean_angstrom": 4.21, "film_atoms": 15, "film_atoms_near_the_least": 4, "near_means_within_angstrom": 0.35}}, "in_the_top_angstrom_of_a_cell_of_the_bare_face": "2 O", "area_angstrom2": 110.9, "film_principal_strains": [0.0664, 0.0385], "angle_as_laid_between_film_shortest_in_plane_bond_and_face_shortest_repeat_degrees": 0.0, "k_mesh": [3, 3, 1], "electron_barrier_with_HSE06_edges_eV": 0.13, "ceramic_HSE06_gap_on_its_mesh_eV": 3.1, "barrier_range_over_the_middle_atoms_eV": 0.51, "barrier_definition": "The bulk's HSE06 conduction edge, lined up on the electrostatic potential at the slab's middle atoms, less the slab's r²SCAN+rVV10 Fermi level. The range is the span of those atoms' line-ups. That span is between single sites of a thin, relaxed slab, and isn't the mean's error. In 173 test designs the innermost atoms alone moved the mean by at most about 0.25 eV.", "bulk_HSE06_and_r2SCAN_edges_seconds_on_16_CPUs": 1172, "crystals": ["WO₃ is indexed in P21/c, with a = 7.277 Å, b = 7.432 Å, c = 10.402 Å, β = 132.9°, as DFT relaxed it. It started from the Crystallography Open Database's entry 2106382, which PET-MAD relaxed first."], "structure_relaxed_by_PET_MAD": {"cell_angstrom": [[-10.402, 0.0, 0.0], [-0.491, -10.657, 0.0], [0.0, 0.0, 35.262]], "elements": ["O", "O", "O", "O", "O", "O", "O", "O", "O", "O", "W", "W", "O", "O", "W", "W", "W", "W", "O", "O", "W", "W", "O", "O", "O", "O", "O", "O", "O", "O", "O", "O", "O", "O", "O", "O", "O", "O", "O", "O", "O", "O", "W", "W", "O", "O", "W", "W", "W", "W", "O", "O", "W", "W", "O", "O", "O", "O", "O", "O", "O", "O", "O", "O", "O", "O", "O", "O", "O", "O", "O", "O", "O", "O", "W", "W", "O", "O", "W", "W", "W", "W", "O", "O", "W", "W", "O", "O", "O", "O", "O", "O", "O", "O", "O", "O", "O", "O", "O", "O", "O", "O", "O", "O", "O", "O", "W", "W", "O", "O", "W", "W", "W", "W", "O", "O", "W", "W", "O", "O", "O", "O", "O", "O", "O", "O", "O", "O", "Pt", "Pt", "Pt", "Pt", "Pt", "Pt", "Pt", "Pt", "Pt", "Pt", "Pt", "Pt", "Pt", "Pt", "Pt", "Pt", "Pt", "Pt", "Pt", "Pt", "Pt", "Pt", "Pt", "Pt", "Pt", "Pt", "Pt", "Pt", "Pt", "Pt", "Pt", "Pt", "Pt", "Pt", "Pt", "Pt", "Pt", "Pt", "Pt", "Pt", "Pt", "Pt", "Pt", "Pt", "Pt", "Pt", "Pt", "Pt", "Pt", "Pt", "Pt", "Pt", "Pt", "Pt", "Pt", "Pt", "Pt", "Pt", "Pt", "Pt"], "positions_angstrom": [[-8.377, -10.39, 5.506], [-2.93, -5.062, 5.506], [-5.122, -7.87, 5.5], [-10.078, -2.541, 5.5], [-6.612, -3.973, 7.449], [-1.656, -9.302, 7.449], [-1.372, -1.205, 7.168], [-6.818, -6.534, 7.168], [-6.393, -1.299, 7.172], [-1.437, -6.628, 7.172], [-2.588, -0.074, 7.977], [-8.034, -5.403, 7.977], [-6.759, -9.204, 7.33], [-1.313, -3.875, 7.33], [-5.461, -2.696, 7.947], [-0.505, -8.024, 7.947], [-5.316, -7.783, 7.171], [-10.271, -2.454, 7.171], [-3.939, -1.248, 7.955], [-9.386, -6.576, 7.955], [-8.098, -10.426, 7.167], [-2.652, -5.098, 7.167], [-4.166, -9.262, 7.634], [-9.122, -3.933, 7.634], [-9.434, -9.123, 7.674], [-3.988, -3.794, 7.674], [-4.087, -6.492, 7.599], [-9.043, -1.163, 7.599], [-5.77, -2.612, 9.642], [-0.814, -7.94, 9.642], [-2.152, -0.018, 9.65], [-7.598, -5.347, 9.65], [-7.841, -10.633, 9.49], [-2.395, -5.304, 9.49], [-5.746, -7.77, 9.48], [-0.299, -2.441, 9.48], [-4.104, -1.154, 11.272], [-9.55, -6.483, 11.272], [-4.126, -9.114, 11.218], [-9.081, -3.785, 11.218], [-9.368, -9.124, 11.185], [-3.922, -3.795, 11.185], [-2.76, -0.066, 11.748], [-8.206, -5.394, 11.748], [-9.214, -1.071, 11.279], [-4.259, -6.399, 11.279], [-5.391, -2.744, 11.793], [-0.436, -8.072, 11.793], [-5.416, -7.758, 11.188], [-10.371, -2.43, 11.188], [-1.587, -9.434, 11.836], [-6.543, -4.106, 11.836], [-8.059, -10.465, 11.204], [-2.613, -5.136, 11.204], [-1.448, -1.425, 11.801], [-6.894, -6.754, 11.801], [-6.691, -1.37, 11.801], [-1.736, -6.699, 11.801], [-6.713, -9.351, 11.624], [-1.267, -4.022, 11.624], [-4.888, -2.607, 13.429], [-10.335, -7.936, 13.429], [-3.487, -10.547, 13.436], [-8.442, -5.219, 13.436], [-8.688, -10.547, 13.567], [-3.242, -5.219, 13.567], [-5.134, -7.936, 13.574], [-10.089, -2.607, 13.574], [-6.479, -4.04, 15.303], [-1.525, -9.373, 15.313], [-1.523, -1.379, 15.186], [-6.966, -6.715, 15.198], [-6.639, -1.459, 15.17], [-1.689, -6.778, 15.18], [-2.876, -10.455, 15.743], [-7.83, -5.124, 15.722], [-6.794, -9.441, 15.181], [-1.349, -4.122, 15.176], [-5.154, -2.457, 15.752], [-10.603, -7.79, 15.735], [-5.654, -8.07, 15.199], [-0.217, -2.744, 15.195], [-4.028, -1.088, 15.742], [-9.472, -6.426, 15.731], [-7.949, -0.101, 15.239], [-2.995, -5.422, 15.242], [-4.18, -9.14, 15.812], [-9.143, -3.818, 15.818], [-9.332, -9.142, 15.787], [-3.878, -3.801, 15.773], [-4.347, -6.5, 15.731], [-9.299, -1.18, 15.73], [-5.524, -2.515, 17.493], [-0.606, -7.82, 17.472], [-2.631, -10.6, 17.493], [-7.552, -5.287, 17.469], [-7.286, -0.072, 17.311], [-2.41, -5.37, 17.385], [-6.002, -7.944, 17.388], [-0.643, -2.6, 17.324], [-3.834, -1.19, 19.162], [-9.296, -6.5, 19.102], [-4.257, -9.161, 19.333], [-9.152, -3.804, 19.064], [-9.404, -9.268, 19.094], [-3.908, -3.938, 19.371], [-2.881, -10.464, 19.632], [-7.855, -5.109, 19.568], [-9.131, -1.264, 19.033], [-4.177, -6.6, 19.121], [-5.073, -2.436, 19.601], [-10.502, -7.774, 19.536], [-5.72, -8.042, 19.081], [-0.248, -2.713, 18.991], [-1.583, -9.21, 19.666], [-6.518, -3.89, 19.665], [-7.788, -0.08, 18.958], [-2.828, -5.422, 19.056], [-1.174, -1.3, 19.736], [-6.662, -6.628, 19.807], [-6.56, -1.209, 19.748], [-1.58, -6.543, 19.834], [-6.908, -9.301, 19.583], [-1.365, -3.989, 19.576], [-4.867, -2.358, 21.346], [-10.103, -7.887, 21.241], [-3.226, -10.648, 21.352], [-8.39, -5.144, 21.24], [-11.757, -5.838, 23.237], [-8.911, -5.059, 23.214], [-16.435, -4.527, 23.288], [-13.656, -3.861, 23.251], [-12.565, -8.6, 23.287], [-9.752, -8.063, 23.23], [-6.846, -7.292, 23.238], [-14.501, -6.569, 23.217], [-13.336, -11.577, 23.216], [-10.537, -10.876, 23.267], [-7.752, -10.136, 23.23], [-15.381, -9.296, 23.245], [-10.883, -2.989, 23.227], [-8.622, -12.905, 23.258], [-16.264, -12.319, 23.228], [-13.302, -5.378, 25.418], [-10.457, -4.67, 25.35], [-7.695, -3.954, 25.394], [-15.286, -3.256, 25.409], [-14.152, -8.212, 25.416], [-11.32, -7.492, 25.405], [-8.542, -6.803, 25.353], [-16.122, -6.108, 25.417], [-14.992, -11.052, 25.361], [-12.178, -10.333, 25.392], [-9.357, -9.604, 25.38], [-16.961, -8.927, 25.395], [-13.012, -13.119, 25.332], [-10.183, -12.475, 25.419], [-7.318, -11.772, 25.361], [-14.924, -4.887, 27.495], [-12.118, -4.177, 27.495], [-9.311, -3.466, 27.495], [-6.505, -2.756, 27.495], [-15.748, -7.729, 27.495], [-12.942, -7.019, 27.495], [-10.135, -6.308, 27.495], [-7.329, -5.598, 27.495], [-16.573, -10.571, 27.495], [-13.766, -9.86, 27.495], [-10.96, -9.15, 27.495], [-8.153, -8.44, 27.495], [-14.59, -12.702, 27.495], [-11.784, -11.992, 27.495], [-8.978, -11.282, 27.495], [-11.732, -5.834, 29.762], [-8.925, -5.124, 29.762], [-16.52, -4.413, 29.762], [-13.714, -3.703, 29.762], [-12.556, -8.676, 29.762], [-9.749, -7.966, 29.762], [-6.943, -7.255, 29.762], [-14.538, -6.545, 29.762], [-13.38, -11.518, 29.762], [-10.574, -10.808, 29.762], [-7.767, -10.097, 29.762], [-15.362, -9.387, 29.762], [-10.907, -2.992, 29.762], [-8.592, -12.939, 29.762], [-16.187, -12.229, 29.762]]}, "structure_relaxed_by_DFT": {"cell_angstrom": [[-10.402, 0.0, 0.0], [-0.491, -10.657, 0.0], [0.0, 0.0, 35.262]], "elements": ["O", "O", "O", "O", "O", "O", "O", "O", "O", "O", "W", "W", "O", "O", "W", "W", "W", "W", "O", "O", "W", "W", "O", "O", "O", "O", "O", "O", "O", "O", "O", "O", "O", "O", "O", "O", "O", "O", "O", "O", "O", "O", "W", "W", "O", "O", "W", "W", "W", "W", "O", "O", "W", "W", "O", "O", "O", "O", "O", "O", "O", "O", "O", "O", "O", "O", "O", "O", "O", "O", "O", "O", "O", "O", "W", "W", "O", "O", "W", "W", "W", "W", "O", "O", "W", "W", "O", "O", "O", "O", "O", "O", "O", "O", "O", "O", "O", "O", "O", "O", "O", "O", "O", "O", "O", "O", "W", "W", "O", "O", "W", "W", "W", "W", "O", "O", "W", "W", "O", "O", "O", "O", "O", "O", "O", "O", "O", "O", "Pt", "Pt", "Pt", "Pt", "Pt", "Pt", "Pt", "Pt", "Pt", "Pt", "Pt", "Pt", "Pt", "Pt", "Pt", "Pt", "Pt", "Pt", "Pt", "Pt", "Pt", "Pt", "Pt", "Pt", "Pt", "Pt", "Pt", "Pt", "Pt", "Pt", "Pt", "Pt", "Pt", "Pt", "Pt", "Pt", "Pt", "Pt", "Pt", "Pt", "Pt", "Pt", "Pt", "Pt", "Pt", "Pt", "Pt", "Pt", "Pt", "Pt", "Pt", "Pt", "Pt", "Pt", "Pt", "Pt", "Pt", "Pt", "Pt", "Pt"], "positions_angstrom": [[-8.377, -10.39, 5.506], [-2.93, -5.062, 5.506], [-5.122, -7.87, 5.5], [-10.078, -2.541, 5.5], [-6.612, -3.973, 7.449], [-1.656, -9.302, 7.449], [-1.372, -1.205, 7.168], [-6.818, -6.534, 7.168], [-6.393, -1.299, 7.172], [-1.437, -6.628, 7.172], [-2.588, -0.074, 7.977], [-8.034, -5.403, 7.977], [-6.759, -9.204, 7.33], [-1.313, -3.875, 7.33], [-5.461, -2.696, 7.947], [-0.505, -8.024, 7.947], [-5.316, -7.783, 7.171], [-10.271, -2.454, 7.171], [-3.939, -1.248, 7.955], [-9.386, -6.576, 7.955], [-8.098, -10.426, 7.167], [-2.652, -5.098, 7.167], [-4.166, -9.262, 7.634], [-9.122, -3.933, 7.634], [-9.434, -9.123, 7.674], [-3.988, -3.794, 7.674], [-4.087, -6.492, 7.599], [-9.043, -1.163, 7.599], [-5.77, -2.612, 9.642], [-0.814, -7.94, 9.642], [-2.152, -0.018, 9.65], [-7.598, -5.347, 9.65], [-7.841, -10.633, 9.49], [-2.395, -5.304, 9.49], [-5.746, -7.77, 9.48], [-0.299, -2.441, 9.48], [-4.104, -1.154, 11.272], [-9.55, -6.483, 11.272], [-4.126, -9.114, 11.218], [-9.081, -3.785, 11.218], [-9.368, -9.124, 11.185], [-3.922, -3.795, 11.185], [-2.76, -0.066, 11.748], [-8.206, -5.394, 11.748], [-9.214, -1.071, 11.279], [-4.259, -6.399, 11.279], [-5.391, -2.744, 11.793], [-0.436, -8.072, 11.793], [-5.416, -7.758, 11.188], [-10.371, -2.43, 11.188], [-1.587, -9.434, 11.836], [-6.543, -4.106, 11.836], [-8.059, -10.465, 11.204], [-2.613, -5.136, 11.204], [-1.448, -1.425, 11.801], [-6.894, -6.754, 11.801], [-6.691, -1.37, 11.801], [-1.736, -6.699, 11.801], [-6.713, -9.351, 11.624], [-1.267, -4.022, 11.624], [-4.888, -2.607, 13.429], [-10.335, -7.936, 13.429], [-3.487, -10.547, 13.436], [-8.442, -5.219, 13.436], [-8.688, -10.547, 13.567], [-3.242, -5.219, 13.567], [-5.134, -7.936, 13.574], [-10.089, -2.607, 13.574], [-6.467, -4.028, 15.297], [-1.509, -9.359, 15.303], [-1.495, -1.365, 15.17], [-6.938, -6.702, 15.18], [-6.637, -1.436, 15.154], [-1.686, -6.756, 15.159], [-2.85, -10.464, 15.754], [-7.804, -5.135, 15.734], [-6.79, -9.43, 15.191], [-1.344, -4.111, 15.182], [-5.172, -2.432, 15.763], [-10.624, -7.767, 15.747], [-5.622, -8.068, 15.212], [-0.186, -2.741, 15.208], [-4.013, -1.074, 15.74], [-9.456, -6.416, 15.733], [-7.951, -0.066, 15.249], [-2.996, -5.388, 15.25], [-4.154, -9.127, 15.802], [-9.118, -3.808, 15.814], [-9.339, -9.126, 15.788], [-3.884, -3.786, 15.77], [-4.343, -6.489, 15.722], [-9.295, -1.17, 15.722], [-5.536, -2.498, 17.489], [-0.637, -7.796, 17.464], [-2.6, -10.587, 17.488], [-7.511, -5.29, 17.465], [-7.32, -0.105, 17.311], [-2.438, -5.392, 17.376], [-5.955, -7.909, 17.382], [-0.608, -2.562, 17.313], [-3.831, -1.168, 19.141], [-9.299, -6.479, 19.066], [-4.253, -9.157, 19.347], [-9.129, -3.798, 19.016], [-9.404, -9.248, 19.055], [-3.886, -3.921, 19.376], [-2.883, -10.458, 19.666], [-7.855, -5.096, 19.574], [-9.137, -1.249, 19.105], [-4.182, -6.583, 19.152], [-5.058, -2.428, 19.619], [-10.49, -7.767, 19.54], [-5.694, -8.01, 19.084], [-0.22, -2.686, 18.988], [-1.564, -9.213, 19.677], [-6.498, -3.89, 19.674], [-7.774, -0.063, 18.978], [-2.809, -5.407, 19.066], [-1.21, -1.316, 19.729], [-6.694, -6.632, 19.817], [-6.546, -1.211, 19.735], [-1.573, -6.551, 19.835], [-6.901, -9.294, 19.526], [-1.338, -4.001, 19.515], [-4.859, -2.312, 21.344], [-10.055, -7.869, 21.219], [-3.198, -10.655, 21.373], [-8.419, -5.107, 21.223], [-11.7, -5.836, 23.25], [-8.884, -5.087, 23.194], [-16.404, -4.527, 23.305], [-13.606, -3.855, 23.27], [-12.538, -8.596, 23.309], [-9.742, -8.077, 23.188], [-6.862, -7.29, 23.251], [-14.475, -6.572, 23.216], [-13.311, -11.627, 23.229], [-10.514, -10.877, 23.276], [-7.754, -10.135, 23.25], [-15.391, -9.316, 23.269], [-10.871, -3.055, 23.25], [-8.603, -12.922, 23.272], [-16.272, -12.318, 23.229], [-13.309, -5.409, 25.4], [-10.449, -4.684, 25.359], [-7.69, -3.958, 25.367], [-15.269, -3.239, 25.38], [-14.164, -8.219, 25.393], [-11.303, -7.488, 25.387], [-8.542, -6.793, 25.332], [-16.114, -6.12, 25.396], [-14.986, -11.055, 25.332], [-12.181, -10.337, 25.357], [-9.373, -9.588, 25.367], [-16.983, -8.929, 25.387], [-12.995, -13.152, 25.34], [-10.202, -12.492, 25.393], [-7.338, -11.77, 25.359], [-14.941, -4.887, 27.435], [-12.134, -4.177, 27.435], [-9.328, -3.466, 27.435], [-6.521, -2.756, 27.435], [-15.765, -7.729, 27.435], [-12.958, -7.019, 27.435], [-10.152, -6.308, 27.435], [-7.346, -5.598, 27.435], [-16.589, -10.571, 27.435], [-13.783, -9.86, 27.435], [-10.976, -9.15, 27.435], [-8.17, -8.44, 27.435], [-14.607, -12.702, 27.435], [-11.801, -11.992, 27.435], [-8.994, -11.282, 27.435], [-11.748, -5.834, 29.702], [-8.942, -5.124, 29.702], [-16.537, -4.413, 29.702], [-13.73, -3.703, 29.702], [-12.572, -8.676, 29.702], [-9.766, -7.966, 29.702], [-6.96, -7.255, 29.702], [-14.555, -6.545, 29.702], [-13.397, -11.518, 29.702], [-10.59, -10.808, 29.702], [-7.784, -10.097, 29.702], [-15.379, -9.387, 29.702], [-10.924, -2.992, 29.702], [-8.608, -12.939, 29.702], [-16.203, -12.229, 29.702]]}, "run_times": ["search of a film's placings with PET-MAD (188 atoms): 259 s on 16 vCPUs (AMD EPYC).", "r²SCAN+rVV10 relaxation of a slab, 5 runs (60 to 188 atoms): 91 to 555 s each on 16 vCPUs (AMD EPYC, Intel Xeon).", "r²SCAN+rVV10 levels of a slab (188 atoms): 204 s on 16 vCPUs (AMD EPYC)."]}